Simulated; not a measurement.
{"formula": "Ba3Ga10GeO20", "space_group": "C2/m", "property": "surface energy and band edges", "of": {"face": "(0 1 0)", "termination": "2 O, with 2 Ga at 0.38 Å beneath it as cut"}, "method": {"name": "r²SCAN on a slab, with HSE06 for the band edges that are marked so", "program": "dft", "known_error": "In our tests on ten faces, ionisation energies were on average 0.4 eV off in HSE06 and 0.8 in r²SCAN, and up to 1.1 and 1.7 too low (MgO), and seven faces' affinities 0.3 and 0.4 eV off on average, and up to 0.9 and 1.2; the surface energy is untested."}, "notes": ["The cut parts groups that share a corner in the crystal, and leaves the bridging O on only one of them. Such a face may bond again in a way that wasn't found, and lie much lower.", "The band edges are the crystal's own, and leave out the face's states in the gap.", "The cut parts a slightly buckled plane of atoms, and a face that ends in the whole plane can have very different values.", "The cut breaks 10.3 Ga–O (1.83 to 1.87 Å) bonds per nm², for the two new faces together.", "The slab is bare and stoichiometric. A learned potential (PET-OMat) chose its cut and starting positions, from which r²SCAN relaxed it, with its middle held. A reconstruction may have been missed.", "The remaining notes are on the crystal's structure and ground state.", "The gap in r²SCAN is typically 20 to 30% too narrow, by our tests."], "caution": "Some of these results are doubtful; see the notes after them.", "structure": {"cell": {"a": 15.949, "b": 11.693, "c": 5.088, "beta": 107.54}, "sites": [["Ba", "2a", 0, 0, 0], ["Ba", "4i", 0.281, 0, 0.2581], ["Ga", "4h", 0, 0.367, 0.5], ["Ga", "8j", 0.1371, 0.289, 0.1662], ["Ga", "8j", 0.1458, 0.1382, 0.6607], ["Ge", "2b", 0, 0.5, 0], ["O", "4i", 0.098, 0, 0.5259], ["O", "4i", 0.4375, 0, 0.625], ["O", "8j", 0.0696, 0.3851, 0.8954], ["O", "8j", 0.0843, 0.2567, 0.4394], ["O", "8j", 0.1408, 0.1473, 0.0165], ["O", "8j", 0.2388, 0.3653, 0.3264]], "relaxed_in": "r²SCAN", "starting_structure": "a guess, made by putting other elements into another crystal's structure, and relaxing or resizing it with learned potentials", "slab": {"atoms": 102, "thickness_A": 17.5, "surface_cell": {"a": 5.09, "b": 15.21, "gamma": 91.1}}}, "values": {"surface_energy_J_per_m2": 1.77, "ionisation_energy_eV": 7.5, "electron_affinity_eV": 3.9, "ionisation_energy_hse06_eV": 8.25, "electron_affinity_hse06_eV": 3.53, "gap_at_face_eV": 2.89, "filled_surface_states_above_valence_top_eV": 0.58, "empty_surface_states_below_conduction_bottom_eV": 0.13, "tensile_surface_stress_averaged_over_directions_N_per_m": -0.9, "outer_atoms_move_out_from_slab_middle_A": {"O": 0.06}}, "ground_state": {"method": "r²SCAN", "program": "dft", "energy_above_hull_meV_per_atom": 0, "magnetic_order": "none"}, "notes_on_the_results": {"notes": ["Another cut of this face, which the learned potential puts about as low or lower, wasn't calculated to the end or failed a check."]}, "run_times": {"this_property": ["The learned potential PET-OMat, first guess at the structure, which DFT may not use (34 atoms): 9 s on 4 vCPUs (Intel Xeon).", "The learned potential PET-OMat, screening and relaxations of candidate slabs, 4 runs: from 68 s (at most 128 atoms, 1 face) to 10 min (at most 128 atoms, 13 faces) on 16 vCPUs, summing to 18 min.", "r²SCAN relaxation in a fixed cell, 6 runs (8 k-points, cell with vacuum): from 39 s (68 atoms, 8 steps) to 75 s (102 atoms, 7 steps) on 16 vCPUs (AMD EPYC), summing to 5.4 min.", "r²SCAN single point, 20 runs: from 8 s (34 atoms, 36 k-points) to 7.1 min (102 atoms, 66 k-points, cell with vacuum) on 16 vCPUs, summing to 28 min.", "r²SCAN single point (34 atoms, 32 k-points): 38 s on 4 vCPUs (Intel Xeon).", "r²SCAN single point with band energies, 3 runs (102 atoms, cell with vacuum): from 78 s (8 k-points, bands at 22 k-points) to 2.9 min (12 k-points, bands at 22 k-points) on 16 vCPUs (AMD EPYC), summing to 5.8 min.", "r²SCAN single point with band energies, 2 runs (34 atoms, bands at 1 k-point): 20 s (12 k-points) and 24 s (18 k-points) on 4 vCPUs (Intel Xeon).", "HSE06 single point with band energies (34 atoms, 12 k-points, bands at 1 k-point): 48 s on 16 vCPUs (Intel Xeon).", "HSE06 single point, 3 runs (68 atoms, cell with vacuum): from 43 s (3 k-points) to 3.3 min (6 k-points) on 16 vCPUs, summing to 6.8 min.", "Together these used 17 vCPU-hours.", "These runs were for 6 cuts of its faces together."]}}